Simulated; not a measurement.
{"formula": "SrAgZn", "space_group": "C2/m", "property": "electric field gradients and quadrupole couplings", "method": {"name": "r²SCAN", "program": "dft", "known_error": "In our tests on 74 crystals, 83 quadrupole couplings of various elements lay typically 10% from the measured ones, and within 25% four times in five, though small ones can be far off."}, "notes": ["The gradients are for atoms at rest. Vzz is the tensor's principal value of largest size. A coupling is the size of eQVzz/h, for the isotope's tabulated quadrupole moment Q (Stone, IAEA, INDC(NDS)-0833, 2021)."], "caution": "Some of these results are doubtful; see the notes after them.", "values": {"sites": {"Sr": {"Vzz_1e21_V_per_m2": 0.6, "asymmetry": 0.48, "isotope": "87Sr", "quadrupole_coupling_size_MHz": 4.45, "highest_NQR_line_MHz": 0.727}, "Ag": {"Vzz_1e21_V_per_m2": 3.85, "asymmetry": 0.36}, "Zn": {"Vzz_1e21_V_per_m2": 2.28, "asymmetry": 0.07, "Vzz_axis": "at 80° to its shortest bond (to Ag)", "isotope": "67Zn", "quadrupole_coupling_size_MHz": 6.71, "highest_NQR_line_MHz": 2.01}}}, "structure": {"cell": {"a": 11.062, "b": 4.73, "c": 7.791, "beta": 133.67}, "sites": [["Sr", "4i", 0.0485, 0, 0.3008], ["Ag", "4i", 0.3275, 0, 0.2609], ["Zn", "4i", 0.338, 0, 0.8971]], "relaxed_in": "r²SCAN", "starting_structure": "a calculated one from the Alexandria database"}, "ground_state": {"method": "r²SCAN", "program": "dft", "energy_above_hull_meV_per_atom": 17, "magnetic_order": "none"}, "notes_on_the_results": {"notes": ["At Sr and Ag, a coarser mesh of k-points may change the gradient by up to a quarter, or by 0.04 × 10²¹ V/m² where it is small."]}, "run_times": {"this_property": ["r²SCAN single point with electric field gradients, 2 runs (6 atoms): 10 s (1,296 k-points) and 17 s (2,916 k-points) on 16 vCPUs (AMD EPYC)."]}}